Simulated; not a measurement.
{"material": "amorphous SiO₂/largely crystalline HfO₂ with an oxide layer of 75% V and 25% Sn", "family": "dipole layers between amorphous silica and largely crystalline hafnia", "design": {"dopant": "Sn", "codopant": "V", "share": 75}, "added_cations_1e14_per_cm2": {"Sn": 1.81, "V": 5.44}, "method": "Learned potentials made this structure. NEP89 quenched the two films, and PET-MAD relaxed them, and then, with every mass set to 25 u, melted the middle of the stack at 5000 K, held it at 3200 K for 4.5 ps, cooled it to 1400 K in 9 ps and then to 100 K, and relaxed it. r²SCAN at 500 eV (PAW, Γ point, dipole correction) then relaxed it for up to 12 steps, towards 0.12 eV/Å. Atoms tagged 0 stayed where the potentials put them, and those tagged 2 moved as one body. The undoped stacks' and crystalline oxides' values were calculated beforehand in the DFT code, with the same PAW files. A threshold shift is the vacuum step of a blank, which is the same stack with a layer of HfO₂, less this stack's.", "check_against_measurements": "This method missed its check: for six elements, differences between mean shifts were 0.32 V off, where 0.25 was allowed and predicting no change gives 0.44. That supports a large change's direction, and not its size. The other quantities are unchecked. No measured shift was compared for Sn. No measured shift was compared for V.", "limits": "There is no silicon channel, gate metal or fixed charge, and the layer was put at the interface by hand. The potentials have no explicit long-range electrostatics. PET-MAD's energies favour large dipoles more than r²SCAN's do, so it probably exaggerates differences between layers. The slab's free faces can set its gap. The melt's height is fixed by an assumed volume for each oxide, which the added thickness mostly repeats.", "note": "This is one small glass. Its step scatters from glass to glass by 0.6 to 1.2 V, depending on the layer, so only the mean of many is a prediction. A state's shares are as the DFT code divides it among the atoms, and another division would give other shares.", "zero_of_the_shifts": "The blank only adds HfO₂ to HfO₂, which should shift nothing, yet its vacuum step lies 0.26 ± 0.05 V from that of the stack with no layer, for an unknown cause. So the zero of these shifts is unsure by about that much, and those from the blank were mostly more negative than the measured ones. This layer's mean shift is negative from the blank and positive from the stack with no layer, so the calculation doesn't show which way it moves a threshold.", "threshold_shift_of_all_cells_V": {"mean": -0.144, "standard_error": 0.078, "cells": 119, "mean_from_the_stack_with_no_layer": 0.134}, "r2SCAN": {"vacuum_step_hafnia_less_silica_eV": -1.065, "slab_gap_eV": 1.55, "highest_filled_state_shares": {"Si": 0.0, "O": 0.94, "Hf": 0.06, "V": 0.0, "Sn": 0.0}, "lowest_empty_state_shares": {"Si": 0.0, "O": 0.25, "Hf": 0.03, "V": 0.72, "Sn": 0.0}, "threshold_shift_V": -0.353, "largest_force_left_eV_per_angstrom": 0.106, "dopants": {"Sn": {"effective_coordination_number": 5.14, "oxygen_bond_angstrom": 2.036, "share_of_its_oxygens_on_Si": 0.36, "share_of_its_oxygens_on_Hf": 0.64}, "V": {"effective_coordination_number": 3.77, "oxygen_bond_angstrom": 1.717, "share_of_its_oxygens_on_Si": 0.22, "share_of_its_oxygens_on_Hf": 0.52}}, "Si_O_Si_bridges": 43, "oxygens_on_one_Si": 10, "O_O_bonds": 0}, "structure_from_the_learned_potentials": {"cell_angstrom": [10.5, 10.5, 30.0], "elements": "Si O O Si Si Si Si O O Si Si O Si O O O O O O Si O O Si O O O O Si O Si O Si O O O O O O Si O O O Si O Si O Si Si O Si O Si Si O O Si O O O O O O O Si O Si O O O O O O O O O Hf Hf Hf O O O Hf O Hf O Hf O Hf Hf Hf O O O Hf O O Hf Hf O O Hf Hf O O O Hf O O Hf O O Hf O O O O O Hf Hf O O Hf O O Hf O O Hf Hf O O O O O O O O O O O Hf O O O O O V O V O O O O O O O V O O Sn V O Sn O V O O O O V O", "tags": "000110000011010101110110011001011111011101001111100011011110010010101010121212222212222122112112112121211122111211212122112212222111211211211122111111111111111111111111111", "positions_angstrom": [[0.76, 0.581, 5.959], [4.452, 4.374, 8.125], [8.65, 3.185, 6.848], [2.001, 5.125, 13.274], [9.75, 4.398, 10.621], [4.683, 7.5, 6.658], [5.706, 1.906, 6.051], [0.191, 9.733, 6.665], [2.17, 0.05, 5.306], [8.631, 1.666, 6.259], [5.396, 7.869, 11.989], [4.393, 7.822, 10.709], [9.533, 9.768, 7.808], [10.476, 1.259, 13.087], [4.379, 6.017, 6.045], [9.874, 2.96, 11.337], [1.183, 1.844, 6.884], [2.518, 9.354, 9.737], [0.684, 5.017, 10.828], [10.216, 10.164, 12.886], [5.341, 3.475, 5.786], [7.091, 1.111, 11.212], [7.157, 5.779, 10.663], [3.704, 10.429, 7.561], [3.813, 7.754, 8.014], [5.202, 9.78, 9.308], [2.65, 5.901, 9.429], [9.352, 4.511, 7.452], [2.787, 3.875, 6.148], [0.668, 2.423, 12.213], [4.206, 8.718, 5.668], [6.709, 2.134, 14.539], [10.353, 9.815, 9.223], [8.626, 5.386, 11.224], [4.205, 10.276, 15.208], [6.909, 0.67, 13.84], [7.197, 1.58, 5.508], [6.142, 9.28, 12.152], [3.215, 4.402, 9.193], [6.444, 6.651, 11.811], [8.646, 0.603, 7.501], [3.555, 3.86, 10.667], [1.56, 3.396, 7.095], [2.054, 3.38, 8.64], [3.963, 8.666, 9.384], [1.332, 3.68, 13.015], [1.639, 6.266, 10.644], [3.402, 2.262, 10.986], [2.304, 6.244, 12.121], [7.62, 7.162, 7.807], [9.89, 1.242, 5.265], [4.726, 0.668, 8.591], [7.203, 10.485, 12.393], [5.105, 8.586, 17.468], [8.622, 8.436, 7.804], [0.968, 9.158, 10.212], [7.177, 6.688, 9.306], [3.941, 1.546, 9.649], [3.483, 4.941, 13.952], [9.582, 4.357, 9.048], [0.354, 4.46, 6.816], [0.734, 9.676, 11.716], [4.675, 0.869, 5.331], [4.265, 4.461, 6.5], [8.698, 9.871, 12.382], [3.661, 10.243, 5.936], [0.768, 7.544, 10.235], [8.454, 5.859, 7.223], [0.299, 8.555, 17.045], [5.608, 1.663, 7.668], [6.417, 4.336, 10.434], [6.298, 7.531, 6.92], [4.585, 10.357, 19.29], [6.567, 1.581, 24.732], [7.58, 1.578, 20.909], [5.129, 1.58, 23.206], [6.142, 8.629, 19.485], [10.384, 5.075, 23.202], [6.241, 10.329, 22.92], [9.012, 5.074, 24.67], [3.715, 6.835, 22.727], [10.379, 1.579, 23.204], [10.215, 4.887, 21.015], [5.126, 8.581, 23.212], [3.713, 10.333, 22.724], [7.714, 10.328, 24.304], [8.973, 3.32, 22.719], [3.452, 6.776, 20.637], [7.717, 6.828, 24.305], [7.717, 3.325, 24.302], [2.268, 5.087, 20.67], [5.148, 1.652, 17.593], [3.755, 8.585, 24.684], [0.761, 5.053, 19.162], [7.154, 10.357, 19.087], [8.967, 6.83, 22.72], [3.26, 10.428, 20.77], [8.818, 10.4, 20.585], [1.315, 8.58, 24.732], [10.095, 10.18, 19.1], [2.464, 6.83, 24.309], [8.875, 3.229, 20.582], [6.25, 3.328, 22.911], [10.059, 1.623, 21.106], [9.273, 6.914, 15.541], [3.347, 3.332, 20.646], [1.0, 3.327, 22.911], [6.572, 5.076, 24.732], [4.205, 10.41, 17.228], [5.846, 5.812, 14.943], [7.223, 6.973, 19.149], [2.466, 3.327, 24.306], [4.765, 3.455, 19.169], [2.272, 8.697, 20.468], [0.993, 6.829, 22.918], [4.835, 8.459, 21.067], [0.991, 10.331, 22.918], [6.257, 5.138, 19.254], [2.462, 10.331, 24.308], [9.007, 8.58, 24.675], [2.325, 3.541, 18.605], [8.223, 3.614, 17.171], [3.757, 1.58, 24.681], [3.722, 3.326, 22.723], [6.088, 1.54, 19.519], [6.242, 6.83, 22.921], [1.32, 5.077, 24.732], [10.378, 8.58, 23.204], [5.133, 5.077, 23.208], [7.486, 2.275, 15.931], [3.477, 6.94, 16.084], [10.126, 8.527, 21.064], [8.963, 10.33, 22.718], [4.844, 5.188, 21.055], [7.68, 5.056, 20.693], [6.567, 8.579, 24.735], [4.825, 1.645, 21.117], [2.525, 1.358, 13.762], [1.314, 1.583, 24.733], [9.778, 3.71, 18.685], [0.664, 8.571, 19.097], [2.337, 1.608, 20.522], [3.761, 5.078, 24.677], [9.007, 1.574, 24.677], [0.708, 5.499, 17.081], [4.539, 2.058, 12.106], [3.694, 3.037, 17.604], [5.088, 2.355, 14.735], [4.409, 6.301, 14.6], [1.862, 1.866, 11.239], [4.552, 7.534, 13.359], [4.69, 6.74, 18.982], [7.131, 3.254, 13.42], [10.461, 9.367, 14.271], [7.332, 3.11, 19.007], [8.385, 9.413, 16.219], [9.707, 8.669, 15.763], [6.955, 5.011, 17.379], [4.015, 4.232, 16.637], [6.309, 2.847, 11.696], [3.649, 1.363, 14.875], [2.282, 6.806, 18.73], [8.692, 6.903, 20.659], [2.677, 9.105, 17.753], [3.559, 7.565, 17.653], [9.466, 4.201, 15.615], [2.935, 1.623, 16.561], [7.604, 8.667, 20.924], [1.021, 5.847, 14.338], [10.384, 5.602, 15.646], [10.122, 6.787, 19.19]]}, "structure_after_r2SCAN": {"cell_angstrom": [10.5, 10.5, 30.0], "elements": "Si O O Si Si Si Si O O Si Si O Si O O O O O O Si O O Si O O O O Si O Si O Si O O O O O O Si O O O Si O Si O Si Si O Si O Si Si O O Si O O O O O O O Si O Si O O O O O O O O O Hf Hf Hf O O O Hf O Hf O Hf O Hf Hf Hf O O O Hf O O Hf Hf O O Hf Hf O O O Hf O O Hf O O Hf O O O O O Hf Hf O O Hf O O Hf O O Hf Hf O O O O O O O O O O O Hf O O O O O V O V O O O O O O O V O O Sn V O Sn O V O O O O V O", "tags": "000110000011010101110110011001011111011101001111100011011110010010101010121212222212222122112112112121211122111211212122112212222111211211211122111111111111111111111111111", "positions_angstrom": [[0.76, 0.581, 5.959], [4.452, 4.374, 8.125], [8.65, 3.185, 6.848], [2.086, 5.172, 13.387], [9.799, 4.419, 10.619], [4.683, 7.5, 6.658], [5.706, 1.906, 6.051], [0.191, 9.733, 6.665], [2.17, 0.05, 5.306], [8.631, 1.666, 6.259], [5.476, 7.926, 12.024], [4.461, 7.876, 10.746], [9.533, 9.768, 7.808], [10.582, 1.316, 13.164], [4.379, 6.017, 6.045], [9.938, 3.003, 11.388], [1.183, 1.844, 6.884], [2.546, 9.344, 9.741], [0.747, 5.01, 10.801], [10.336, 10.22, 12.948], [5.341, 3.475, 5.786], [7.202, 1.152, 11.315], [7.212, 5.809, 10.687], [3.704, 10.429, 7.561], [3.813, 7.754, 8.014], [5.231, 9.778, 9.278], [2.701, 5.918, 9.476], [9.352, 4.511, 7.452], [2.787, 3.875, 6.148], [0.737, 2.492, 12.274], [4.206, 8.718, 5.668], [6.835, 2.205, 14.638], [10.372, 9.793, 9.219], [8.7, 5.436, 11.224], [4.409, 10.313, 15.394], [7.022, 0.735, 13.942], [7.197, 1.58, 5.508], [6.233, 9.332, 12.23], [3.22, 4.407, 9.199], [6.528, 6.713, 11.828], [8.646, 0.603, 7.501], [3.61, 3.864, 10.658], [1.56, 3.396, 7.095], [2.054, 3.38, 8.64], [3.995, 8.664, 9.393], [1.39, 3.745, 13.094], [1.689, 6.274, 10.697], [3.48, 2.282, 11.024], [2.334, 6.244, 12.183], [7.62, 7.162, 7.807], [9.89, 1.242, 5.265], [4.726, 0.668, 8.591], [7.306, 10.527, 12.498], [5.382, 8.606, 17.647], [8.622, 8.436, 7.804], [0.996, 9.17, 10.226], [7.19, 6.686, 9.309], [3.962, 1.517, 9.69], [3.578, 5.014, 14.052], [9.582, 4.357, 9.048], [0.354, 4.46, 6.816], [0.783, 9.753, 11.712], [4.675, 0.869, 5.331], [4.265, 4.461, 6.5], [8.798, 9.907, 12.517], [3.661, 10.243, 5.936], [0.809, 7.558, 10.322], [8.454, 5.859, 7.223], [0.575, 8.7, 17.178], [5.608, 1.663, 7.668], [6.476, 4.355, 10.521], [6.298, 7.531, 6.92], [4.861, 10.379, 19.488], [6.817, 1.616, 24.945], [7.825, 1.614, 21.118], [5.379, 1.615, 23.419], [6.396, 8.653, 19.704], [10.635, 5.11, 23.415], [6.491, 10.364, 23.132], [9.262, 5.109, 24.883], [3.966, 6.87, 22.94], [10.629, 1.614, 23.416], [10.458, 4.943, 21.207], [5.377, 8.616, 23.425], [3.964, 10.368, 22.937], [7.964, 10.363, 24.517], [9.224, 3.354, 22.932], [3.695, 6.813, 20.844], [7.967, 6.862, 24.517], [7.968, 3.359, 24.515], [2.517, 5.131, 20.854], [5.403, 1.686, 17.791], [4.006, 8.62, 24.897], [0.993, 5.082, 19.334], [7.421, 10.377, 19.311], [9.217, 6.864, 22.932], [3.539, 10.447, 20.977], [9.075, 10.428, 20.794], [1.565, 8.615, 24.944], [10.37, 10.226, 19.308], [2.714, 6.864, 24.522], [9.126, 3.262, 20.782], [6.5, 3.363, 23.124], [10.308, 1.664, 21.303], [9.476, 7.076, 15.759], [3.581, 3.362, 20.859], [1.251, 3.362, 23.124], [6.823, 5.111, 24.945], [4.49, 10.432, 17.408], [5.959, 5.839, 14.968], [7.482, 6.993, 19.37], [2.716, 3.362, 24.518], [4.982, 3.484, 19.37], [2.534, 8.734, 20.632], [1.244, 6.864, 23.131], [5.084, 8.5, 21.284], [1.242, 10.365, 23.131], [6.499, 5.171, 19.48], [2.712, 10.366, 24.521], [9.258, 8.614, 24.887], [2.537, 3.574, 18.806], [8.392, 3.632, 17.349], [4.007, 1.615, 24.893], [3.973, 3.361, 22.936], [6.34, 1.562, 19.736], [6.492, 6.865, 23.134], [1.571, 5.112, 24.944], [10.628, 8.615, 23.417], [5.384, 5.112, 23.42], [7.628, 2.384, 16.018], [3.717, 6.996, 16.236], [10.379, 8.564, 21.262], [9.214, 10.365, 22.93], [5.094, 5.227, 21.255], [7.934, 5.094, 20.908], [6.818, 8.614, 24.947], [5.076, 1.676, 21.328], [2.66, 1.389, 13.98], [1.565, 1.618, 24.946], [9.996, 3.777, 18.865], [0.929, 8.627, 19.249], [2.609, 1.621, 20.697], [4.011, 5.113, 24.889], [9.258, 1.609, 24.89], [0.924, 5.611, 17.26], [4.617, 2.103, 12.147], [3.909, 3.043, 17.818], [5.212, 2.396, 14.844], [4.524, 6.377, 14.682], [1.945, 1.916, 11.34], [4.639, 7.573, 13.399], [4.951, 6.807, 19.193], [7.223, 3.317, 13.499], [10.666, 9.42, 14.321], [7.559, 3.154, 19.222], [8.713, 9.665, 16.326], [9.98, 8.822, 15.89], [7.148, 5.032, 17.576], [4.208, 4.211, 16.811], [6.398, 2.874, 11.79], [3.799, 1.39, 15.078], [2.567, 6.824, 18.88], [8.969, 6.935, 20.867], [2.956, 9.14, 17.938], [3.824, 7.594, 17.828], [9.616, 4.339, 15.85], [3.15, 1.625, 16.8], [7.858, 8.684, 21.139], [1.148, 5.898, 14.489], [10.554, 5.727, 15.85], [10.393, 6.85, 19.378]]}, "run_times": ["melt and quench of 2 cells with the learned potential PET-MAD, 64 runs (171 atoms): 2,137 to 6,844 s each on 4 vCPUs (AMD EPYC, Intel Xeon).", "r²SCAN relaxation, 128 runs (171 atoms): 112 to 1,856 s each on 16 vCPUs (AMD EPYC, Intel Xeon).", "HSE06 single point, 4 runs (171 atoms): 634 to 1,281 s each on 16 vCPUs (AMD EPYC, Intel Xeon)."]}